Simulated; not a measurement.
{"formula": "BaEuI4", "space_group": "C2/c", "property": "Bader charges", "method": {"name": "r²SCAN+rVV10, with Bader's analysis of the density", "program": "our DFT code", "known_error": "In our tests on over 100 crystals, our DFT code's and VASP's mean charges of an element differed by 0.01 e in the median, and by about 0.3 e at most, in perchlorates, where our DFT code's match a calculation with all the electrons."}, "notes": ["A Bader charge is not an oxidation state: in a salt it's usually smaller, and in an alloy it also counts how the atoms share the space.", "Our own script averages the atoms' charges, and gives any maximum of the density on a bond between two like atoms of a non-metal or metalloid to those atoms.", "The values leave out spin–orbit coupling.", "The remaining notes are on the crystal's structure and ground state.", "r²SCAN can make the volume of a compound of divalent Eu 5% too small.", "r²SCAN puts europium's filled 4f states too high, so the real gap may be much wider than r²SCAN's.", "With spin–orbit coupling a gap in r²SCAN+rVV10 is usually too narrow, so it needn't be nearer the real one than the gap without.", "r²SCAN+rVV10 can choose the wrong magnetic order, or give one to a crystal that really has none."], "caution": "The crystal's structure or ground state is in some doubt; see the notes after the results.", "structure": {"cell": {"a": 10.282, "b": 16.563, "c": 8.068, "beta": 127.99}, "sites": [["Ba", "4e", 0, 0.1354, 0.25], ["Eu", "4e", 0, 0.5759, 0.25], ["I", "8f", 0.1428, 0.2847, 0.6359], ["I", "8f", 0.2336, 0.0343, 0.7529]], "relaxed_in": "r²SCAN+rVV10", "starting_structure": "a calculated one from the Alexandria database"}, "values": {"mean_charges_e": {"Ba": 1.52, "Eu": 1.48, "I": -0.75}, "mean_basin_volumes_Å3": {"Ba": 29.0, "Eu": 22.9, "I": 53.4}}, "ground_state": {"method": "r²SCAN+rVV10", "program": "our DFT code", "energy_above_hull_meV_per_atom": 37, "magnetic_order": "ferromagnetic", "kind_of_order_is_decided_in_this_method": false}, "notes_on_the_results": {"notes": ["The remaining notes are on the crystal's structure and ground state.", "Another structure of this formula, one built by analogy in space group C2/c too but with its atoms arranged differently, lies 10 meV per atom below the crystal.", "The magnetic order is undecided, since the lowest states are too close to rank with confidence.", "The gap depends on the order: in r²SCAN+rVV10 and on the same k-points, another state, with opposed spins and no net moment, has a gap that is 0.06 eV wider."]}, "run_times": {"this_property": ["Our DFT code, r²SCAN+rVV10 single point with Bader charges (12 atoms, 96 k-points, spin-polarised): 35 s on 16 vCPUs (AMD EPYC)."]}}